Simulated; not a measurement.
{"formula": "Na3V(SO4)3", "space_group": "P-1", "property": "magnetic ground state among collinear orders", "method": {"name": "r²SCAN+U (U = 1 eV on V)", "program": "dft", "known_error": "On oxides and halides with a U in our tests, it told rightly whether a magnet has a net moment or is an antiferromagnet in 158 of 184, missed measured ordered moments by 0.3 μB on average, and gave an order to 10 of 11 that really have none. Its competing phases and elements may have used one too. Put on one zero, their energies agreed within 0.13 meV per atom in nine of ten, but about one magnetic run in fifty ended in another state."}, "notes": ["The moments are spins alone, and a site's is that within a sphere whose radius is about 0.4 of its atom's shortest bond.", "A label such as V1 counts that element's sites, in the structure's order.", "In our tests on oxides, the gap in r²SCAN with a U missed measured ones by 0.5 eV on average, and was about as often too wide as too narrow.", "With a U, an order of the d orbitals can distort a crystal far more than it really does."], "caution": "Some of these results are doubtful; see the notes after them.", "structure": {"cell": {"a": 8.141, "b": 8.339, "c": 8.416, "alpha": 106.9, "beta": 107.84, "gamma": 107.6}, "sites": [["Na", "2i", 0.1288, 0.2676, 0.6489], ["Na", "2i", 0.2565, 0.6437, 0.113], ["Na", "2i", 0.3691, 0.8983, 0.7402], ["V", "1a", 0, 0, 0], ["V", "1h", 0.5, 0.5, 0.5], ["S", "2i", 0.0431, 0.396, 0.2584], ["S", "2i", 0.2525, 0.0406, 0.3955], ["S", "2i", 0.4172, 0.2836, 0.0724], ["O", "2i", 0.0165, 0.758, 0.9235], ["O", "2i", 0.0255, 0.6766, 0.6258], ["O", "2i", 0.0264, 0.4731, 0.7873], ["O", "2i", 0.0631, 0.9947, 0.2495], ["O", "2i", 0.2087, 0.9849, 0.5332], ["O", "2i", 0.2585, 0.4962, 0.3442], ["O", "2i", 0.2756, 0.1185, 0.071], ["O", "2i", 0.3235, 0.3771, 0.9835], ["O", "2i", 0.3566, 0.952, 0.3193], ["O", "2i", 0.3661, 0.2479, 0.4885], ["O", "2i", 0.45, 0.5924, 0.7266], ["O", "2i", 0.471, 0.7861, 0.0123]], "relaxed_in": "r²SCAN+U (U = 1 eV on V)", "starting_structure": "a measured one from the Crystallography Open Database"}, "values": {"magnetic_order": "ferromagnetic", "kind_of_order_is_decided_in_this_method": false, "net_moment_μB_per_formula_unit": 2.0, "magnetisation_T": 0.099, "site_moments_μB": {"V1": 1.54, "V2": 1.56}}, "ground_state": {"method": "r²SCAN+U", "program": "dft", "energy_above_hull_meV_per_atom": 0}, "notes_on_the_results": {"notes": ["The lowest orders that were compared lie within 1 meV per magnetic atom of each other, so in this method the crystal would order only below about 10 K, if at all, unless other pairs of spins couple more strongly.", "The crystal's relaxation began in space group R-3 with 38 atoms in the primitive cell, and didn't keep that symmetry.", "The magnetic order is undecided, since the lowest states are too close to rank with confidence. One of them has opposed spins and no net moment, and the values are for another.", "This is the lowest state found from ten collinear starts. With the full k-points, and relaxed only where that promised a gain, the best other state, in which the share of V1–V2 pairs that are opposed is all at 4.55 Å, all at 7.85 Å and all at 7.88 Å, lies within 0.1 meV per V of it. The gap depends on the order: in r²SCAN+U and on the same k-points, another state, with opposed spins and no net moment, has a gap that is 0.07 eV wider.", "The electrons with a U may settle in several states, and this is the lowest that a search found in this cell. The orbitals with a U have less symmetry than the starting structure, and the atoms were free to follow. A run that starts from free atoms' orbitals, with high parallel spins, ends instead in a metal. That lies 11 meV per atom above the lowest state that a search of the orbitals finds, with both on a starting guess that a learned potential had relaxed and DFT hadn't."]}}